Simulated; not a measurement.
{"formula": "HfNiRh2", "space_group": "P4/mmm", "property": "electric field gradients and quadrupole couplings", "method": {"name": "r²SCAN", "program": "our DFT code", "known_error": "In our tests on 74 crystals, none a known magnet or with a U, 83 quadrupole couplings lay typically 10% from the measured ones, but small ones can be far off, and in four salts with nearly degenerate d orbitals Fe's Mössbauer splittings were mostly 1.6 to 3 times too large."}, "notes": ["The gradients are for atoms at rest. Vzz is the tensor's principal value of largest size. A coupling is the size of eQVzz/h, for the isotope's tabulated quadrupole moment Q (Stone, IAEA, INDC(NDS)-0833, 2021).", "Spin–orbit coupling is left out, which can move the gradients at and beside Hf. In our tests it moved some heavy elements' by next to nothing, and Bi's in Bi₂Se₃ by over half.", "The gradient at Ni is less sure than the known error says. In our repeats of gradients over 0.3 × 10²¹ V/m² that passed our other checks, our DFT code's and VASP's sizes differed by over a quarter at 17 of 48 sites of Ni and 12 of 44 of Ir, against 4% of all others.", "The gradients are those of the magnetic state, whose order, uneven filling of the orbitals or slight distortion can give a site a gradient or an asymmetry that the structure's symmetry forbids. Where it makes a site's atoms differ, the largest is given. An NQR line leaves out the hyperfine field of that order, which would split it.", "The remaining notes are on the crystal's structure and ground state.", "r²SCAN can give a metal moments that are too large, or that the real one lacks, and can choose the wrong order."], "caution": "Some of these results are doubtful; see the notes after them.", "structure": {"cell": {"a": 3.916, "c": 3.743}, "sites": [["Hf", "1a", 0, 0, 0], ["Ni", "1c", 0.5, 0.5, 0], ["Rh", "2e", 0, 0.5, 0.5]], "relaxed_in": "r²SCAN", "starting_structure": "a calculated one from the Alexandria database"}, "values": {"sites": {"Hf": {"Vzz_1e21_V_per_m2": -2.06, "asymmetry": 0.0, "Vzz_axis": "along c", "isotope": "177Hf", "quadrupole_coupling_size_MHz": 168, "highest_NQR_line_MHz": 36.1}, "Ni": {"Vzz_1e21_V_per_m2": 0.07, "asymmetry": 0.0, "isotope": "61Ni", "quadrupole_coupling_size_MHz": 0.284, "highest_NQR_line_MHz": 0.142}, "Rh": {"Vzz_1e21_V_per_m2": -5.84, "asymmetry": 0.3}}}, "ground_state": {"method": "r²SCAN", "program": "our DFT code", "energy_above_hull_meV_per_atom": 2, "magnetic_order": "ferromagnetic"}, "notes_on_the_results": {"notes": ["At Ni and Rh, a coarser mesh of k-points may change the gradient by up to a quarter, or by 0.04 × 10²¹ V/m² where it is small."]}, "run_times": {"this_property": ["Our DFT code, r²SCAN single point with electric field gradients, 2 runs (4 atoms, spin-polarised): 61 s (6,750 k-points) and 2.5 min (16,800 k-points) on 16 vCPUs (AMD EPYC)."]}}